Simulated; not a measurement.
{"formula": "Bi2O3", "space_group": "P2_1/c", "property": "shifts of the vibrations at Γ with pressure", "method": {"name": "harmonic modes at Γ, from force constants by perturbation theory in r²SCAN, in cells with 2% less and more volume, with the shape and atoms relaxed", "program": "The DFT code, with our own scripts for the modes and their slopes", "known_error": "In our tests on 14 insulators without moments, half of 62 measured slopes, all under 10 cm⁻¹ per GPa, were met within 0.4, and nine in ten within 1.1."}, "notes": ["A Grüneisen parameter is −d ln ν/d ln V, and a slope is that times the frequency over the bulk modulus, both at zero pressure and 0 K.", "Under 50 cm⁻¹ neither a Grüneisen parameter nor a slope counts as a value, since a small error in the forces can change them much.", "In our tests, two codes' Grüneisen parameters differed by up to 0.15 for lines above 170 cm⁻¹, and mostly by up to 0.4 for those from 90 to 150, and none under 90 was compared. For a line near 90 cm⁻¹ that pressure softens fast, they were −5.9 and −4.4.", "Polar modes are taken at their transverse frequencies.", "The cell's angles change too, so the axes' changes needn't add up to the volume's.", "The vibrations are calculated without spin–orbit coupling, which can shift them with such heavy atoms.", "The remaining notes are on the crystal's structure and ground state.", "With spin–orbit coupling a gap in r²SCAN is usually too narrow, so it needn't be nearer the real one than the gap without."], "values": {"highest_mode_slope_cm-1_per_GPa": -1.5, "highest_mode_gruneisen_parameter": -0.14, "least_gruneisen_parameter_of_modes_from_50_cm-1": -0.61, "modes": [{"frequency_cm-1": 38, "symmetry": "Au", "allowed_in": "infrared", "gruneisen_parameter": null, "slope_cm-1_per_GPa": null, "kinetic_energy_and_motion": "Bi 94%"}, {"frequency_cm-1": 55, "symmetry": "Ag", "allowed_in": "Raman", "gruneisen_parameter": 0.5, "slope_cm-1_per_GPa": 0.6, "kinetic_energy_and_motion": "Bi 93%"}, {"frequency_cm-1": 56, "symmetry": "Au", "allowed_in": "infrared", "gruneisen_parameter": 2.6, "slope_cm-1_per_GPa": 3.0, "kinetic_energy_and_motion": "Bi 92%"}, {"frequency_cm-1": 61, "symmetry": "Bu", "allowed_in": "infrared", "gruneisen_parameter": 1.3, "slope_cm-1_per_GPa": 1.6, "kinetic_energy_and_motion": "Bi 93%"}, {"frequency_cm-1": 63, "symmetry": "Bg", "allowed_in": "Raman", "gruneisen_parameter": 0.9, "slope_cm-1_per_GPa": 1.2, "kinetic_energy_and_motion": "Bi 95%"}, {"frequency_cm-1": 64, "symmetry": "Ag", "allowed_in": "Raman", "gruneisen_parameter": 2.0, "slope_cm-1_per_GPa": 2.5, "kinetic_energy_and_motion": "Bi 94%"}, {"frequency_cm-1": 67, "symmetry": "Bu", "allowed_in": "infrared", "gruneisen_parameter": 2.5, "slope_cm-1_per_GPa": 3.4, "kinetic_energy_and_motion": "Bi 94%"}, {"frequency_cm-1": 70, "symmetry": "Bg", "allowed_in": "Raman", "gruneisen_parameter": 0.7, "slope_cm-1_per_GPa": 1.0, "kinetic_energy_and_motion": "Bi 96%"}, {"frequency_cm-1": 88, "symmetry": "Ag", "allowed_in": "Raman", "gruneisen_parameter": -0.5, "slope_cm-1_per_GPa": -0.9, "kinetic_energy_and_motion": "Bi 99%"}, {"frequency_cm-1": 93, "symmetry": "Bg", "allowed_in": "Raman", "gruneisen_parameter": 1.8, "slope_cm-1_per_GPa": 3.4, "kinetic_energy_and_motion": "Bi 89%"}, {"frequency_cm-1": 94, "symmetry": "Au", "allowed_in": "infrared", "gruneisen_parameter": 0.7, "slope_cm-1_per_GPa": 1.4, "kinetic_energy_and_motion": "Bi 93%"}, {"frequency_cm-1": 96, "symmetry": "Ag", "allowed_in": "Raman", "gruneisen_parameter": 0.6, "slope_cm-1_per_GPa": 1.2, "kinetic_energy_and_motion": "Bi 95%"}, {"frequency_cm-1": 99, "symmetry": "Au", "allowed_in": "infrared", "gruneisen_parameter": 2.3, "slope_cm-1_per_GPa": 4.5, "kinetic_energy_and_motion": "Bi 79%, O 21%"}, {"frequency_cm-1": 102, "symmetry": "Bu", "allowed_in": "infrared", "gruneisen_parameter": 2.7, "slope_cm-1_per_GPa": 5.5, "kinetic_energy_and_motion": "Bi 81%, O 19%"}, {"frequency_cm-1": 104, "symmetry": "Bg", "allowed_in": "Raman", "gruneisen_parameter": 0.2, "slope_cm-1_per_GPa": 0.4, "kinetic_energy_and_motion": "Bi 60%, O 40%"}, {"frequency_cm-1": 121, "symmetry": "Ag", "allowed_in": "Raman", "gruneisen_parameter": 0.8, "slope_cm-1_per_GPa": 2.0, "kinetic_energy_and_motion": "Bi 92%"}, {"frequency_cm-1": 132, "symmetry": "Au", "allowed_in": "infrared", "gruneisen_parameter": -0.2, "slope_cm-1_per_GPa": -0.6, "kinetic_energy_and_motion": "Bi 82%, O 18%"}, {"frequency_cm-1": 141, "symmetry": "Ag", "allowed_in": "Raman", "gruneisen_parameter": 0.9, "slope_cm-1_per_GPa": 2.6, "kinetic_energy_and_motion": "Bi 94%"}, {"frequency_cm-1": 142, "symmetry": "Bg", "allowed_in": "Raman", "gruneisen_parameter": 0.9, "slope_cm-1_per_GPa": 2.7, "kinetic_energy_and_motion": "Bi 89%"}, {"frequency_cm-1": 150, "symmetry": "Bu", "allowed_in": "infrared", "gruneisen_parameter": 0.6, "slope_cm-1_per_GPa": 1.7, "kinetic_energy_and_motion": "O 55%, Bi 45%"}, {"frequency_cm-1": 153, "symmetry": "Bg", "allowed_in": "Raman", "gruneisen_parameter": 0.9, "slope_cm-1_per_GPa": 2.7, "kinetic_energy_and_motion": "Bi 77%, O 23%"}, {"frequency_cm-1": 159, "symmetry": "Au", "allowed_in": "infrared", "gruneisen_parameter": 0.3, "slope_cm-1_per_GPa": 1.1, "kinetic_energy_and_motion": "O 81%, Bi 19%"}, {"frequency_cm-1": 159, "symmetry": "Bg", "allowed_in": "Raman", "gruneisen_parameter": 1.5, "slope_cm-1_per_GPa": 4.8, "kinetic_energy_and_motion": "Bi 62%, O 38%"}, {"frequency_cm-1": 180, "symmetry": "Bu", "allowed_in": "infrared", "gruneisen_parameter": 0.94, "slope_cm-1_per_GPa": 3.4, "kinetic_energy_and_motion": "O 71%, Bi 29%"}, {"frequency_cm-1": 186, "symmetry": "Au", "allowed_in": "infrared", "gruneisen_parameter": 0.94, "slope_cm-1_per_GPa": 3.5, "kinetic_energy_and_motion": "O 89%"}, {"frequency_cm-1": 187, "symmetry": "Ag", "allowed_in": "Raman", "gruneisen_parameter": 1.07, "slope_cm-1_per_GPa": 4.1, "kinetic_energy_and_motion": "O 94%"}, {"frequency_cm-1": 189, "symmetry": "Bu", "allowed_in": "infrared", "gruneisen_parameter": 0.67, "slope_cm-1_per_GPa": 2.6, "kinetic_energy_and_motion": "O 54%, Bi 46%"}, {"frequency_cm-1": 210, "symmetry": "Au", "allowed_in": "infrared", "gruneisen_parameter": 0.73, "slope_cm-1_per_GPa": 3.1, "kinetic_energy_and_motion": "O 83%, Bi 17%"}, {"frequency_cm-1": 212, "symmetry": "Ag", "allowed_in": "Raman", "gruneisen_parameter": 0.25, "slope_cm-1_per_GPa": 1.1, "kinetic_energy_and_motion": "O 92%"}, {"frequency_cm-1": 215, "symmetry": "Bg", "allowed_in": "Raman", "gruneisen_parameter": -0.08, "slope_cm-1_per_GPa": -0.3, "kinetic_energy_and_motion": "O 93%"}, {"frequency_cm-1": 226, "symmetry": "Bu", "allowed_in": "infrared", "gruneisen_parameter": 0.48, "slope_cm-1_per_GPa": 2.2, "kinetic_energy_and_motion": "O 88%"}, {"frequency_cm-1": 279, "symmetry": "Ag", "allowed_in": "Raman", "gruneisen_parameter": -0.16, "slope_cm-1_per_GPa": -0.9, "kinetic_energy_and_motion": "O 95%"}, {"frequency_cm-1": 290, "symmetry": "Au", "allowed_in": "infrared", "gruneisen_parameter": -0.61, "slope_cm-1_per_GPa": -3.6, "kinetic_energy_and_motion": "O 92%; stretches Bi–O"}, {"frequency_cm-1": 290, "symmetry": "Bu", "allowed_in": "infrared", "gruneisen_parameter": 0.39, "slope_cm-1_per_GPa": 2.3, "kinetic_energy_and_motion": "O 94%; stretches Bi–O"}, {"frequency_cm-1": 311, "symmetry": "Au", "allowed_in": "infrared", "gruneisen_parameter": -0.26, "slope_cm-1_per_GPa": -1.6, "kinetic_energy_and_motion": "O 96%; stretches Bi–O"}, {"frequency_cm-1": 318, "symmetry": "Bg", "allowed_in": "Raman", "gruneisen_parameter": 0.48, "slope_cm-1_per_GPa": 3.1, "kinetic_energy_and_motion": "O 94%; stretches Bi–O"}, {"frequency_cm-1": 319, "symmetry": "Ag", "allowed_in": "Raman", "gruneisen_parameter": 0.05, "slope_cm-1_per_GPa": 0.3, "kinetic_energy_and_motion": "O 96%; stretches Bi–O"}, {"frequency_cm-1": 323, "symmetry": "Bg", "allowed_in": "Raman", "gruneisen_parameter": 0.27, "slope_cm-1_per_GPa": 1.8, "kinetic_energy_and_motion": "O 95%; stretches Bi–O"}, {"frequency_cm-1": 337, "symmetry": "Ag", "allowed_in": "Raman", "gruneisen_parameter": 0.18, "slope_cm-1_per_GPa": 1.2, "kinetic_energy_and_motion": "O 97%; stretches Bi–O"}, {"frequency_cm-1": 363, "symmetry": "Bu", "allowed_in": "infrared", "gruneisen_parameter": -0.11, "slope_cm-1_per_GPa": -0.8, "kinetic_energy_and_motion": "O 98%; stretches Bi–O"}, {"frequency_cm-1": 376, "symmetry": "Bg", "allowed_in": "Raman", "gruneisen_parameter": -0.27, "slope_cm-1_per_GPa": -2.0, "kinetic_energy_and_motion": "O 97%; stretches Bi–O"}, {"frequency_cm-1": 384, "symmetry": "Au", "allowed_in": "infrared", "gruneisen_parameter": 0.18, "slope_cm-1_per_GPa": 1.4, "kinetic_energy_and_motion": "O 97%; stretches Bi–O"}, {"frequency_cm-1": 406, "symmetry": "Bu", "allowed_in": "infrared", "gruneisen_parameter": 0.31, "slope_cm-1_per_GPa": 2.6, "kinetic_energy_and_motion": "O 98%; stretches Bi–O"}, {"frequency_cm-1": 407, "symmetry": "Au", "allowed_in": "infrared", "gruneisen_parameter": 0.13, "slope_cm-1_per_GPa": 1.1, "kinetic_energy_and_motion": "O 98%; stretches Bi–O"}, {"frequency_cm-1": 412, "symmetry": "Ag", "allowed_in": "Raman", "gruneisen_parameter": -0.01, "slope_cm-1_per_GPa": -0.1, "kinetic_energy_and_motion": "O 98%; stretches Bi–O"}, {"frequency_cm-1": 415, "symmetry": "Bu", "allowed_in": "infrared", "gruneisen_parameter": 0.2, "slope_cm-1_per_GPa": 1.7, "kinetic_energy_and_motion": "O 97%; stretches Bi–O"}, {"frequency_cm-1": 434, "symmetry": "Bg", "allowed_in": "Raman", "gruneisen_parameter": 0.14, "slope_cm-1_per_GPa": 1.2, "kinetic_energy_and_motion": "O 96%; stretches Bi–O"}, {"frequency_cm-1": 444, "symmetry": "Ag", "allowed_in": "Raman", "gruneisen_parameter": 0.16, "slope_cm-1_per_GPa": 1.4, "kinetic_energy_and_motion": "O 98%; stretches Bi–O"}, {"frequency_cm-1": 451, "symmetry": "Bg", "allowed_in": "Raman", "gruneisen_parameter": 0.0, "slope_cm-1_per_GPa": 0.0, "kinetic_energy_and_motion": "O 98%; stretches Bi–O"}, {"frequency_cm-1": 459, "symmetry": "Ag", "allowed_in": "Raman", "gruneisen_parameter": -0.16, "slope_cm-1_per_GPa": -1.5, "kinetic_energy_and_motion": "O 98%; stretches Bi–O"}, {"frequency_cm-1": 467, "symmetry": "Bg", "allowed_in": "Raman", "gruneisen_parameter": 0.11, "slope_cm-1_per_GPa": 1.0, "kinetic_energy_and_motion": "O 98%; stretches Bi–O"}, {"frequency_cm-1": 485, "symmetry": "Au", "allowed_in": "infrared", "gruneisen_parameter": -0.22, "slope_cm-1_per_GPa": -2.2, "kinetic_energy_and_motion": "O 95%; stretches Bi–O"}, {"frequency_cm-1": 504, "symmetry": "Bu", "allowed_in": "infrared", "gruneisen_parameter": -0.15, "slope_cm-1_per_GPa": -1.5, "kinetic_energy_and_motion": "O 98%; stretches Bi–O"}, {"frequency_cm-1": 526, "symmetry": "Ag", "allowed_in": "Raman", "gruneisen_parameter": -0.08, "slope_cm-1_per_GPa": -0.8, "kinetic_energy_and_motion": "O 98%; stretches Bi–O"}, {"frequency_cm-1": 540, "symmetry": "Au", "allowed_in": "infrared", "gruneisen_parameter": -0.04, "slope_cm-1_per_GPa": -0.5, "kinetic_energy_and_motion": "O 97%; stretches Bi–O"}, {"frequency_cm-1": 543, "symmetry": "Bg", "allowed_in": "Raman", "gruneisen_parameter": -0.05, "slope_cm-1_per_GPa": -0.5, "kinetic_energy_and_motion": "O 97%; stretches Bi–O"}, {"frequency_cm-1": 543, "symmetry": "Bu", "allowed_in": "infrared", "gruneisen_parameter": -0.14, "slope_cm-1_per_GPa": -1.5, "kinetic_energy_and_motion": "O 94%; stretches Bi–O"}], "bulk_modulus_GPa": 49, "percent_change_of_axes_for_1_percent_of_volume": {"a": 0.07, "b": 0.68, "c": 0.28}}, "measured": ["Measured: bulk modulus 85.4 GPa (alpha, monoclinic, powder, 300 K, high-pressure synchrotron XRD)."], "structure": {"cell": {"a": 5.869, "b": 8.224, "c": 7.514, "beta": 112.92}, "sites": [["Bi", "4e", 0.0239, 0.1822, 0.3624], ["Bi", "4e", 0.4588, 0.5418, 0.723], ["O", "4e", 0.2321, 0.5287, 0.991], ["O", "4e", 0.265, 0.5478, 0.373], ["O", "4e", 0.2771, 0.1964, 0.2086]], "relaxed_in": "r²SCAN", "starting_structure": "a measured one from the Crystallography Open Database"}, "ground_state": {"method": "r²SCAN", "program": "dft", "energy_above_hull_meV_per_atom": 0, "magnetic_order": "none"}, "notes_on_the_results": {"notes": ["A separate calculation of its harmonic spectrum, by frozen waves, found no imaginary mode at its own wavevectors.", "The remaining notes are on the crystal's structure and ground state.", "Without spin–orbit coupling, a wide gap in r²SCAN of an oxide of Bi is typically within about 10% of the measured edge of absorption."]}, "run_times": {"this_property": ["r²SCAN relaxation in a fixed cell, 7 runs (20 atoms, 120 k-points): from 12 s (1 step) to 57 s (7 steps) on 16 vCPUs (AMD EPYC), summing to 4.2 min.", "r²SCAN DFPT Γ-point phonons with their ground state, 3 runs (20 atoms, 48 k-points): 56 to 88 s each on 16 vCPUs (AMD EPYC), summing to 3.5 min.", "Together these used 2.1 vCPU-hours."]}}